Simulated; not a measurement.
{"formula": "TlCaO2Br", "space_group": "P2_1/m", "property": "band gap", "method": {"name": "HSE06, without phonons or spin–orbit coupling, but for the values that name the coupling", "program": "dft", "known_error": "In our tests on 150 semiconductors to which it gave 1 to 4 eV, HSE06 missed the measured gap by 0.3 eV on average, and was up to about 1 eV too narrow in ionic ones."}, "notes": ["HSE06's band edges were sought on its k-mesh, at points where the ground state's bands lie at or near their edges, and where its own levels pointed to a narrower gap. So a place that symmetry doesn't fix is usually taken from those bands, and is only rough.", "The change that spin–orbit coupling makes to the gap is from HSE06 made self-consistent with it.", "Coordinates of k are in the reciprocal axes of the conventional cell."], "structure": {"cell": {"a": 6.595, "b": 4.226, "c": 8.05, "beta": 91.43}, "sites": [["Tl", "2e", 0.0711, 0.25, 0.1465], ["Ca", "2e", 0.1901, 0.25, 0.6038], ["Br", "2e", 0.4692, 0.25, 0.2883], ["O", "2e", 0.0804, 0.25, 0.8866], ["O", "2e", 0.9616, 0.25, 0.3842]], "relaxed_in": "r²SCAN", "starting_structure": "a calculated one from the Alexandria database"}, "values": {"band_gap_eV": 2.81, "gap_type": "indirect", "valence_top_at": "near k = (0, 0.42, 0)", "conduction_bottom_at": "Γ", "least_direct_gap_eV": 3.33, "least_direct_gap_at": "Γ", "band_gap_with_spin_orbit_eV": 2.81, "least_direct_gap_with_spin_orbit_eV": 3.32}, "ground_state": {"method": "r²SCAN", "program": "dft", "energy_above_hull_meV_per_atom": 24, "band_gap_eV": 2.01, "band_gap_with_spin_orbit_eV": 2.0, "magnetic_order": "none"}, "run_times": {"this_property": ["HSE06 single point with band energies, 2 runs (10 atoms): 5 s (18 k-points, bands at 1 k-point) and 8 s (48 k-points, bands at 5 k-points) on 16 vCPUs (AMD EPYC).", "HSE06+SOC single point with band energies (10 atoms, 18 k-points, bands at 1 k-point): 22 s on 16 vCPUs (AMD EPYC).", "Together these used 9.3 vCPU-minutes."]}}